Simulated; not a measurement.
{"formula": "MnFeCl5", "space_group": "C2/c", "property": "effective masses", "method": {"name": "r²SCAN+U+rVV10 without spin–orbit coupling or phonons, as the bare bands' conductivity masses, averaged over each edge's carriers at 300 K", "program": "The DFT code and BoltzTraP2 26.3.1"}, "notes": ["A carrier's mass is the harmonic mean over directions.", "The distance to the next band is the least at one k-point, among the states within 0.1 eV of the edge.", "A density-of-states mass is that of one band with both spins which would hold as many carriers.", "The moments are held in their order, which a real crystal may have lost at 300 K. Another order, even of nearly the same energy, can halve or double a heavy mass.", "These masses can depend strongly on the U, and with the same U two codes differed by a quarter in one of our tests. Real carriers in such a crystal may hop as small polarons, which are left out.", "Coordinates of k are in the reciprocal axes of the conventional cell.", "The remaining notes are on the crystal's structure and ground state.", "In our tests on five chlorides and bromides, the gap in r²SCAN with a U was up to 1.5 eV too narrow.", "r²SCAN+U+rVV10 can choose the wrong magnetic order, or give one to a crystal that really has none."], "caution": "Some of these results are doubtful; see the notes after them.", "values": {"electron_mass_mₑ": 4.4, "electron_masses_by_direction_mₑ": {"at 3° from c": 2.3, "at 3° from the normal to the bc plane": 7.2, "along b": 9.1}, "electron_density_of_states_mass_mₑ": 3.7, "effective_density_of_conduction_states_at_300_K_per_cm3": 1.8e+20, "conduction_bottom_at": "zone-boundary point k = (0, 1, 0)", "distance_to_the_next_conduction_band_of_its_spin_eV": 0.01, "distance_to_the_conduction_bottom_of_the_other_spin_eV": 2.7, "hole_mass_mₑ": 1.1, "hole_masses_by_direction_mₑ": {"at 2° from c": 0.55, "at 2° from the normal to the bc plane": 1.4, "along b": 4.5}, "hole_density_of_states_mass_mₑ": 0.88, "effective_density_of_valence_states_at_300_K_per_cm3": 2.1e+19, "valence_top_at": "Γ", "distance_to_the_next_valence_band_of_its_spin_eV": 0.72, "distance_to_the_valence_top_of_the_other_spin_eV": 1.13}, "structure": {"cell": {"a": 9.672, "b": 9.164, "c": 9.34, "beta": 118.78}, "sites": [["Mn", "4a", 0, 0, 0], ["Fe", "4e", 0, 0.4039, 0.25], ["Cl", "4e", 0, 0.9253, 0.25], ["Cl", "8f", 0.0336, 0.273, 0.4632], ["Cl", "8f", 0.2047, 0.4472, 0.8407]], "relaxed_in": "r²SCAN+U+rVV10 (U = 1.7 eV on Mn and 2.5 eV on Fe)", "starting_structure": "a calculated one from the Alexandria database"}, "ground_state": {"method": "r²SCAN+U+rVV10", "program": "dft", "energy_above_hull_meV_per_atom": 70, "magnetic_order": "ferrimagnetic"}, "notes_on_the_results": {"on_the_method": {"known_error": "We have no test on magnets or on bands as narrow as its electrons', whose masses depend strongly on the functional and the U, and whose real carriers often hop as small polarons."}}, "run_times": {"this_property": ["r²SCAN+U+rVV10 single point with band energies, 6 runs (14 atoms, 128 k-points, spin-polarised): from 23 s (bands at 44 k-points) to 85 s (bands at 292 k-points) on 16 vCPUs, summing to 4.5 min.", "BoltzTraP2, band interpolation and Boltzmann transport (14 atoms, 11 bands, 556 irreducible k-points): 5 s on 4 vCPUs (Intel Xeon).", "Together these used 72 vCPU-minutes."]}}